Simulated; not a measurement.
{"formula": "Ac2NpPuN6", "space_group": "P2_1/c", "property": "magnetic ground state among collinear orders", "method": {"name": "r²SCAN", "program": "dft", "known_error": "On compounds of Ce, Yb and the actinides in our tests, it told rightly whether a magnet has a net moment or is an antiferromagnet in 29 of 41, and gave moments to 30 of 43 that have no magnetic order."}, "notes": ["The moments are spins alone, and a site's is that within a sphere whose radius is about 0.4 of its atom's shortest bond.", "A label such as N2 counts that element's sites, in the structure's order.", "The values with spin–orbit coupling rest on a further run, with no atom moved and the spins started along c. All the others leave it out. A small change in an actinide's spin doesn't show that the coupling matters little.", "A partly filled 5f shell has several states in r²SCAN, and a calculation can end in one that is up to 0.1 eV per atom above the lowest, with another gap and another ranking of the magnetic orders.", "The moments on neptunium and plutonium are the spins alone, without the orbital moment, which opposes the spin and is usually as large or larger. The real moments on neptunium and plutonium, and their order, may be quite different, or they may vanish.", "The fillings of the 5f orbitals in these states weren't compared, so some of the difference between them may not be a coupling of the spins.", "r²SCAN puts the filled 5f levels of neptunium and plutonium too high and the empty ones too low, so the real gap may be much wider than r²SCAN's.", "The ground state's two gaps alone don't show whether spin–orbit coupling has inverted the bands.", "With spin–orbit coupling a gap in r²SCAN is usually too narrow, unless the bands are inverted, so it needn't be nearer the real one than the gap without."], "caution": "Some of these results are doubtful; see the notes after them.", "structure": {"cell": {"a": 6.015, "b": 6.069, "c": 10.376, "beta": 124.33}, "sites": [["Ac", "4e", 0.2584, 0.0275, 0.7539], ["Np", "2a", 0, 0, 0], ["Pu", "2d", 0.5, 0, 0.5], ["N", "4e", 0.1615, 0.0125, 0.2304], ["N", "4e", 0.2873, 0.7002, 0.0369], ["N", "4e", 0.3082, 0.2141, 0.0342]], "relaxed_in": "r²SCAN", "starting_structure": "a calculated one from the Alexandria database"}, "values": {"magnetic_order": "ferrimagnetic", "kind_of_order_is_decided_in_this_method": true, "net_moment_μB_per_formula_unit": 1.0, "magnetisation_T": 0.075, "site_moments_μB": {"Np": -1.05, "Pu": 2.05, "N2": -0.1}, "with_spin_orbit": {"sizes_of_spin_moments_μB": {"Np": 0.97, "Pu": 1.85}, "net_spin_moment_μB_per_formula_unit": 0.91}, "without_it_on_the_same_k_points": {"sizes_of_spin_moments_μB": {"Np": 1.05, "Pu": 2.05}, "net_spin_moment_μB_per_formula_unit": 1.0}, "list_of_orders": [{"order": "the ground state's order (spins opposed in all of the Np–Pu pairs at 4.27 Å, all at 4.29 Å and none of the Pu–Pu pairs at 6.02 Å)", "energy_meV_per_magnetic_atom": -21}, {"order": "spins opposed in all of the Np–Pu pairs at 4.27 Å, half at 4.29 Å and 1/3 of the Pu–Pu pairs at 6.02 Å", "energy_meV_per_magnetic_atom": -18.7}, {"order": "spins opposed in all of the Np–Pu pairs at 4.27 Å, none at 4.29 Å and 2/3 of the Pu–Pu pairs at 6.02 Å", "energy_meV_per_magnetic_atom": -17.5}, {"order": "parallel spins", "energy_meV_per_magnetic_atom": 0}]}, "ground_state": {"method": "r²SCAN", "program": "dft", "energy_above_hull_meV_per_atom": 2}, "notes_on_the_results": {"notes": ["By their coarse meshes of k-points, the list's energies can be several meV off.", "Spins are opposed in all of the Np–Pu pairs at 4.28 Å and in none of the Np–Np pairs at 6.01 Å. The pairs that N bridges at over 140° are Np–N–Pu at 4.28 Å (158 to 160°), all opposed.", "This is the lowest state found from 20 collinear starts. The list's distances and energies, per Np or Pu atom, are from rougher runs with fewer k-points, on the structure relaxed from parallel spins. With the two compared states relaxed and with the full k-points, this state lies 23 meV per Np or Pu atom below parallel spins. The list leaves out further states, from −10.1 up."]}}